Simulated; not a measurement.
{"formula": "CsTlTiBr6", "space_group": "P312", "property": "band gap", "method": {"name": "HSE06, without phonons or spin–orbit coupling, but for the values that name the coupling", "program": "dft", "known_error": "We have no test on such crystals, and in our tests on other compounds of early transition metals HSE06 was usually wider than the measured gap, mostly an edge of absorption, by 0.4 to 1.0 eV."}, "notes": ["HSE06's band edges were sought on its k-mesh, at points where the ground state's bands lie at or near their edges, and where its own levels pointed to a narrower gap. So a place that symmetry doesn't fix is usually taken from those bands, and is only rough.", "The change that spin–orbit coupling makes to the gap is from HSE06 made self-consistent with it.", "In our tests on five halides of Tl or Pb, HSE06's gap with the coupling was 0.4 to 1.0 eV narrower than the measured one.", "Coordinates of k are in the reciprocal axes of the conventional cell."], "values": {"band_gap_eV": 2.37, "gap_type": "indirect", "valence_top_at": "near k = (0.33, 0.33, 0.25)", "conduction_bottom_at": "near k = (0.04, −0.02, 0.39)", "least_direct_gap_eV": 2.43, "least_direct_gap_at": "near k = (0.33, 0.33, 0.33)", "band_gap_with_spin_orbit_eV": 2.25, "least_direct_gap_with_spin_orbit_eV": 2.31}, "structure": {"cell": {"a": 7.806, "c": 6.743}, "sites": [["Cs", "1a", 0, 0, 0], ["Tl", "1d", "1/3", "2/3", 0.5], ["Ti", "1f", "2/3", "1/3", 0.5], ["Br", "6l", 0.4092, 0.0672, 0.7176]], "relaxed_in": "r²SCAN+rVV10", "starting_structure": "a calculated one from the Alexandria database"}, "ground_state": {"method": "r²SCAN+rVV10", "program": "dft", "energy_above_hull_meV_per_atom": 114, "band_gap_eV": 1.66, "band_gap_with_spin_orbit_eV": 1.55, "magnetic_order": "none"}, "run_times": {"this_property": ["HSE06 single point with band energies, 2 runs (9 atoms): 26 s (12 k-points, bands at 4 k-points) and 32 s (36 k-points, bands at 6 k-points) on 16 vCPUs (Intel Xeon).", "HSE06+SOC single point with band energies (9 atoms, 12 k-points, bands at 4 k-points): 2.9 min on 16 vCPUs (Intel Xeon).", "Together these used 62 vCPU-minutes."]}}